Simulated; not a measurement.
{"formula": "CuAgAu4", "space_group": "C2/m", "property": "electric field gradients and quadrupole couplings", "method": {"name": "r²SCAN", "program": "dft", "known_error": "These runs use's own PAW data, which differ from the ground state's."}, "notes": ["The gradients are for atoms at rest. Vzz is the tensor's principal value of largest size. A coupling is the size of eQVzz/h, for the isotope's tabulated quadrupole moment Q (Stone, IAEA, INDC(NDS)-0833, 2021). A site's number counts its element's sites in the structure's order.", "Spin–orbit coupling is left out, which can move the gradients at and beside Au. In our tests it moved some heavy elements' by next to nothing, and Bi's in Bi₂Se₃ by over half."], "caution": "Some of these results are doubtful; see the notes after them.", "structure": {"cell": {"a": 9.115, "b": 4.011, "c": 5.745, "beta": 108.73}, "sites": [["Cu", "2a", 0, 0, 0], ["Ag", "2c", 0, 0, 0.5], ["Au", "4i", 0.3331, 0, 0.1639], ["Au", "4i", 0.3402, 0, 0.6771]], "relaxed_in": "r²SCAN", "starting_structure": "a calculated one from the Alexandria database"}, "values": {"sites": {"Cu": {"Vzz_1e21_V_per_m2": 0.8, "asymmetry": 0.98, "isotope": "63Cu", "quadrupole_coupling_size_MHz": 4.28, "highest_NQR_line_MHz": 2.46}, "Ag": {"Vzz_1e21_V_per_m2": -2.28, "asymmetry": 0.98}, "Au1": {"Vzz_1e21_V_per_m2": 2.08, "asymmetry": 0.86, "Vzz_axis": "along b", "isotope": "197Au", "quadrupole_coupling_size_MHz": 27.5, "highest_NQR_line_MHz": 15.4}, "Au2": {"Vzz_1e21_V_per_m2": -3.81, "asymmetry": 0.85, "Vzz_axis": "at 79° to its shortest bond (to Cu)", "isotope": "197Au", "quadrupole_coupling_size_MHz": 50.4, "highest_NQR_line_MHz": 28.1}}}, "ground_state": {"method": "r²SCAN", "program": "dft", "energy_above_hull_meV_per_atom": 29, "magnetic_order": "none"}, "notes_on_the_results": {"notes": ["At Au1, a coarser mesh of k-points changes the gradient by 11%.", "At Au2, a coarser mesh of k-points changes the gradient by 6%.", "By Löwdin's projections in the DFT code, Au1's d orbitals hold 9.78 electrons, and dxy + dx²−y² − (dxz + dyz)/2 − dz² is −0.01, with z along the axis of Vzz; Au2's d orbitals hold 9.78 electrons, and dxy + dx²−y² − (dxz + dyz)/2 − dz² is +0.01, with z along the axis of Vzz. These counts move charge from anions to cations, so they compare only between sites with like neighbours, and to about 0.03 electron. A positive imbalance makes Vzz more positive, but uneven p orbitals, which aren't counted, often outweigh it.", "The gradient at Au1 and Au2 is less sure than the known error says. Those of linear gold(I) were 11 to 38% too small, and those of square-planar gold(III) up to 1.9 mm/s off, most of all where the measured one is near zero.", "At Cu and Ag, a coarser mesh of k-points may change the gradient by up to a quarter, or by 0.04 × 10²¹ V/m² where it is small.", "Where the asymmetry is near 1, Vzz's sign and axis say little."]}, "run_times": {"this_property": ["r²SCAN single point with electric field gradients (6 atoms, 4,080 k-points): 71 s on 16 vCPUs (Intel Xeon).", "r²SCAN single point with electric field gradients on a coarser k-mesh as a check (6 atoms, 1,944 k-points): 35 s on 4 vCPUs (Intel Xeon).", "r²SCAN single point (6 atoms, 972 k-points): 43 s on 4 vCPUs (AMD EPYC).", "Together these used 24 vCPU-minutes."]}}